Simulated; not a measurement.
{"material": "AlN with Y on 8.33% of the cation sites, as a (0001) film at +3% biaxial strain", "series": ["AlN with 4 X on cation sites, in a cell of 48 formula units, as a film at +3% strain: the element X changes", "AlN with 4 Y on cation sites, in a cell of 48 formula units, as a film: the strain changes", "Wurtzites with 4 Y on cation sites, in a cell of 48 formula units, as a film at +3% strain: the host changes", "AlN with n Y on cation sites, in a cell of 48 formula units, as a film at +3% strain: the number n changes"], "method": "Plane-wave PAW DFT in our DFT code, with static nuclei, in a neutral periodic cell of 48 formula units, Al44Y4N48. Structures were searched with the learned potential PET-MAD, which also proposed the steps, and relaxed on r²SCAN+rVV10's forces at the k-point (¼, ¼, ¼). Values in r²SCAN, PBEsol and LDA are each relaxed again in that functional, on its own lattice, and HSE06's are single points on the r²SCAN+rVV10 structures. Energies, gaps and charges are taken on four k-points that include Γ, after a search for lower electronic states, which also tries spin in the main method, and in the others if the gap is narrow. A gap is between the last filled and the first empty level there, a defect's included. The smooth cutoff is centred at 570 eV, or 510 eV in HSE06. The film is a bulk cell with no surfaces, whose plane is held at this strain from the same composition's stress-free wurtzite phase (positive is tensile). Its height is free. The cations are in one fixed quasi-random arrangement. Coordinations are Hoppe's effective ones, with their weighted bond lengths. The dopants' and vacancies' sites aren't searched again in the reversed state, so it can differ in energy. Uniform reversal is a climbing elastic band on which the columns of atoms along c are held in step. The atoms are otherwise free. A barrier is its top over the starting state. That top wasn't tested for a second unstable direction, so a lower way may lie beside it. The polarisation is half the charge that a reversal moves along c, by Berry phases. Those phases, and the images' and the reversed state's energies, are at (¼, ¼, ¼). The steepest slope is the field along c at which the band's own path would run downhill throughout. Nothing is relaxed in a field, so it only estimates the intrinsic coercive field. Real films switch by nuclei and moving walls, at lower fields. The free path holds no atoms, and its barrier depends on the cell's size. It was searched with PET-MAD, on which its way between the saddles rests. The other methods have only the saddle that is highest in the main one.", "known_errors": ["The checks against measurements give mean differences, for r²SCAN+rVV10 unless another method is named. Our marks were set beforehand. A value's is in brackets, and changes between compositions or stresses have to be within 50% of their size, with 80% going the right way.", "The polarisation, against the remanent one of AlScN, AlBN, AlYN, AlGdN, GaScN and ZnMgO films: 7% off on 15 values (mark 10%); the changes are 37% off; 6 of 6 go the right way. This met our marks.", "The steepest slope of a uniform reversal's energy against its polarisation, in stress-free cells, against alloy films' coercive fields: 4.0 times as large on 9 values (mark 50%). This missed our marks. In clamped AlScN it's 6 times. Films switch by nuclei and moving walls.", "That slope's relative changes, against those of coercive fields: the changes are 39% off; 12 of 14 go the right way. This met our marks.", "Barriers have no measured values. Other dopants weren't checked, nor the effects of vacancies.", "VASP's r²SCAN+rVV10 differs by 1% on 6 barriers (of 228 meV per formula unit on average).", "In undoped crystals, on 24 barriers (of 409 meV per formula unit on average), the differences from the RPA are 3% for r²SCAN+rVV10, 4% for r²SCAN, 8% for PBEsol, 4% for LDA and 2% for HSE06.", "The free path is searched twice, the second time harder, and the lower sound one is kept. ", "Our DFT code warns that the Berry phases' mesh is coarse, but 2×2×4 k-points changed 7 polarisations by 0.2% at most.", "Another quasi-random arrangement of the dopants changed 12 uniform barriers by 4% on average, and 19 meV per formula unit at most."], "starting_state": {"r²SCAN+rVV10": {"a_A": 3.261, "c_A": 4.908, "c_over_a": 1.505, "mean_u": 0.3947, "least_and_most_buckling_of_a_column_A": [0.34, 0.57], "volume_per_cation_site_A3": 22.61, "by_element": {"Al": {"coordination": 4.0, "bond_A": 1.925, "bader_charge_e": 2.49}, "Y": {"coordination": 4.3, "bond_A": 2.234, "bader_charge_e": 2.0}, "N": {"coordination": 3.8, "bond_A": 1.934, "bader_charge_e": -2.45}}, "mean_stress_in_the_plane_GPa": 11.2}, "gap_eV": {"r²SCAN+rVV10": 3.87, "HSE06": 4.58}}, "uniform_reversal": {"by the layered hexagonal structure": {"motion": "Each buckled layer flattens, and buckles the other way.", "barrier_meV_per_formula_unit": {"r²SCAN+rVV10": 207.9, "r²SCAN": 215.6, "PBEsol": 172.4, "LDA": 172.4, "HSE06": 204.5}, "polarisation_uC_per_cm2": {"r²SCAN+rVV10": 111.9, "r²SCAN": 112.1, "PBEsol": 109.8, "LDA": 111.3}, "steepest_slope_as_a_field_there_and_back_MV_per_cm": {"r²SCAN+rVV10": [22.7, 22.5], "r²SCAN": [23.2, 23.1], "PBEsol": [19.2, 19.2], "LDA": [19.7, 19.6]}, "reversed_state's_energy_meV_per_formula_unit": {"r²SCAN+rVV10": 0.5, "r²SCAN": 0.5, "PBEsol": 0.4, "LDA": 0.4}, "r²SCAN+rVV10": {"anions'_mean_travel_against_the_cations_A": 1.033, "effective_charge_of_an_anion_over_that_travel_e": -3.06, "images": {"charge_switched_uC_per_cm2": [0.0, 7.9, 18.7, 33.6, 53.6, 79.9, 111.8, 144.0, 170.3, 190.0, 204.9, 215.8, 223.7], "energy_meV_per_formula_unit": [0.0, 11.9, 44.0, 90.9, 143.2, 188.8, 208.0, 188.5, 142.7, 91.3, 44.7, 12.5, 0.5], "largest_force_left_eV_per_A": 0.07}}, "top": {"r²SCAN+rVV10": {"a_A": 3.261, "c_A": 4.357, "c_over_a": 1.336, "mean_u": 0.4999, "least_and_most_buckling_of_a_column_A": [0.0, 0.01], "volume_per_cation_site_A3": 20.07, "by_element": {"Al": {"coordination": 4.0, "bond_A": 1.903, "bader_charge_e": 2.52}, "Y": {"coordination": 4.8, "bond_A": 2.179, "bader_charge_e": 1.94}, "N": {"coordination": 3.9, "bond_A": 1.911, "bader_charge_e": -2.47}}, "mean_stress_in_the_plane_GPa": -12.4}, "gap_eV": {"r²SCAN+rVV10": 3.17, "HSE06": 3.91}}}}, "lowest_free_path_found": {"search": "PET-MAD relaxed 10 paths, towards 1 reversed state. The one that was kept, by its r²SCAN+rVV10 top, began as the route by the layered hexagonal structure, taken by single columns. It has 20 high summits in PET-MAD, of which r²SCAN+rVV10 refined 1.", "barrier_meV_per_formula_unit": {"r²SCAN+rVV10": 62.0, "r²SCAN": 59.7, "PBEsol": 59.7, "LDA": 61.8, "HSE06": 59.7}, "r²SCAN+rVV10": {"barrier_eV_per_cell": 2.98, "barrier_over_the_lowest_uniform_one": 0.3, "columns_at_the_top": {"under a fifth of the way": 16, "on their way": 1, "over four fifths of the way": 7}}, "top": {"r²SCAN+rVV10": {"a_A": 3.261, "c_A": 4.94, "c_over_a": 1.515, "mean_u": 0.4626, "least_and_most_buckling_of_a_column_A": [-0.58, 0.58], "volume_per_cation_site_A3": 22.75, "by_element": {"Al": {"coordination": 3.9, "bond_A": 1.918, "bader_charge_e": 2.49}, "Y": {"coordination": 4.4, "bond_A": 2.244, "bader_charge_e": 2.0}, "N": {"coordination": 3.8, "bond_A": 1.926, "bader_charge_e": -2.45}}, "mean_stress_in_the_plane_GPa": 9.5}, "gap_eV": {"r²SCAN+rVV10": 3.52, "HSE06": 4.22}}}, "changes": {"from": "AlN with Y on 8.33% of the cation sites, as a (0001) film at 0% biaxial strain", "the barrier to uniform reversal by the layered hexagonal structure, in meV per formula unit": {"r²SCAN+rVV10": -200.1, "r²SCAN": -196.5, "PBEsol": -194.1, "LDA": -202.5, "HSE06": -197.0, "methods_agree_on_the_sign": "yes"}, "the barrier on the lowest free path found, in meV per formula unit": {"r²SCAN+rVV10": -12.8, "r²SCAN": -11.5, "PBEsol": -14.1, "LDA": -15.0, "HSE06": -12.0, "methods_agree_on_the_sign": "yes"}, "the polarisation that reverses by the layered hexagonal structure, in μC/cm²": {"r²SCAN+rVV10": -15.0, "r²SCAN": -14.6, "PBEsol": -15.9, "LDA": -16.4, "methods_agree_on_the_sign": "yes"}}, "r²SCAN+rVV10_structure_at_the_top_by_the_layered_hexagonal_structure": {"cell_A": [[9.784, 0.0, 0.0], [0.0, 11.297, 0.0], [0.0, 0.0, 8.714]], "fractional_positions": {"Al": "0.9983 0.0029 0.9737; 0.1641 0.2508 0.9741; 0.0015 0.1673 0.2206; 0.1604 0.4163 0.2134; 0.9932 0.0023 0.4740; 0.1607 0.2516 0.4729; 0.0001 0.1676 0.7266; 0.1587 0.4167 0.7328; 0.9972 0.5002 0.9733; 0.1617 0.7508 0.9723; 0.0033 0.6660 0.2209; 0.1597 0.9152 0.2140; 0.9923 0.4991 0.4740; 0.1577 0.7519 0.4756; 0.0002 0.6641 0.7271; 0.1588 0.9163 0.7335; 0.3302 0.9995 0.9738; 0.5024 0.2423 0.9827; 0.3291 0.1693 0.2132; 0.5037 0.4094 0.2172; 0.5062 0.2441 0.4635; 0.3295 0.1644 0.7344; 0.3292 0.5029 0.9773; 0.4989 0.7530 0.9640; 0.3279 0.6747 0.2115; 0.5001 0.9217 0.2127; 0.5030 0.7542 0.4856; 0.3272 0.6755 0.7352; 0.5042 0.9192 0.7347; 0.6708 0.9992 0.9733; 0.8344 0.2479 0.9745; 0.6711 0.1631 0.2206; 0.8378 0.4094 0.2202; 0.6749 0.9989 0.4742; 0.8344 0.2480 0.4726; 0.6717 0.1594 0.7263; 0.8395 0.4134 0.7272; 0.6733 0.4976 0.9739; 0.8383 0.7528 0.9662; 0.8386 0.9209 0.2211; 0.6769 0.4964 0.4738; 0.8395 0.7534 0.4830; 0.6722 0.6695 0.7263; 0.8369 0.9182 0.7269", "Y": "0.3308 0.9980 0.4735; 0.5020 0.4102 0.7270; 0.3288 0.5049 0.4689; 0.6675 0.6697 0.2244", "N": "0.0001 0.0051 0.2183; 0.1642 0.2512 0.2172; 0.0000 0.1652 0.4759; 0.1432 0.4096 0.4698; 0.9989 0.0034 0.7292; 0.1662 0.2513 0.7297; 0.9996 0.1678 0.9712; 0.1630 0.4166 0.9773; 0.9964 0.5015 0.2186; 0.1630 0.7500 0.2169; 0.9996 0.6620 0.4779; 0.1403 0.9093 0.4717; 0.9983 0.4994 0.7287; 0.1605 0.7532 0.7309; 0.9984 0.6650 0.9701; 0.1619 0.9168 0.9759; 0.3296 0.0017 0.2093; 0.5008 0.2419 0.2176; 0.3313 0.1883 0.4719; 0.5210 0.4066 0.4598; 0.3283 0.9968 0.7382; 0.5023 0.2227 0.7273; 0.3305 0.1677 0.9753; 0.5003 0.4134 0.9854; 0.3321 0.5033 0.2083; 0.4807 0.7630 0.2182; 0.3309 0.6940 0.4769; 0.5232 0.9119 0.4778; 0.3127 0.5112 0.7368; 0.5002 0.7512 0.7312; 0.3313 0.6714 0.9708; 0.5015 0.9201 0.9691; 0.6694 0.9975 0.2175; 0.8365 0.2458 0.2243; 0.6709 0.1621 0.4689; 0.8355 0.4123 0.4735; 0.6723 0.9972 0.7301; 0.8325 0.2482 0.7227; 0.6711 0.1647 0.9778; 0.8367 0.4117 0.9736; 0.6719 0.4813 0.2168; 0.8558 0.7618 0.2262; 0.6686 0.6649 0.4883; 0.8349 0.9179 0.4759; 0.6882 0.5070 0.7299; 0.8385 0.7536 0.7225; 0.6694 0.6687 0.9617; 0.8358 0.9168 0.9721"}}, "run_times": ["one route's r²SCAN+rVV10 relaxations and elastic bands in our DFT code, with starts and steps from PET-MAD (96 atoms): 444 s on 8 vCPUs (AMD EPYC 9755).", "a search for paths with PET-MAD, and its r²SCAN+rVV10 saddles in our DFT code, 2 runs (96 atoms): 2,601 to 5,808 s each on 16 vCPUs (AMD EPYC 9755, Intel Xeon Platinum 8488C).", "r²SCAN+rVV10 single points in our DFT code, with a search for lower electronic states and Bader charges (96 atoms): 387 s on 8 vCPUs (AMD EPYC 9755).", "the phases, bands and saddle relaxed again in r²SCAN, in our DFT code, with steps from PET-MAD (96 atoms): 317 s on 8 vCPUs (AMD EPYC 9755).", "r²SCAN single points in our DFT code, with a search for lower electronic states (96 atoms): 214 s on 8 vCPUs (AMD EPYC 9755).", "the phases, bands and saddle relaxed again in PBEsol, in our DFT code, with steps from PET-MAD (96 atoms): 246 s on 8 vCPUs (AMD EPYC 9755).", "PBEsol single points in our DFT code, with a search for lower electronic states (96 atoms): 36 s on 8 vCPUs (AMD EPYC 9755).", "the phases, bands and saddle relaxed again in LDA, in our DFT code, with steps from PET-MAD (96 atoms): 234 s on 8 vCPUs (AMD EPYC 9755).", "LDA single points in our DFT code, with a search for lower electronic states (96 atoms): 40 s on 8 vCPUs (AMD EPYC 9755).", "HSE06 single points in our DFT code, with a search for lower electronic states (96 atoms): 23 s on one H100.", "r²SCAN+rVV10 single points in our DFT code, with a search for lower electronic states and Berry phases (96 atoms): 556 s on 8 vCPUs (AMD EPYC 9755).", "r²SCAN single points in our DFT code, with a search for lower electronic states and Berry phases (96 atoms): 383 s on 8 vCPUs (AMD EPYC 9755).", "PBEsol single points in our DFT code, with a search for lower electronic states and Berry phases (96 atoms): 89 s on 8 vCPUs (AMD EPYC 9755).", "LDA single points in our DFT code, with a search for lower electronic states and Berry phases (96 atoms): 64 s on 8 vCPUs (AMD EPYC 9755)."]}